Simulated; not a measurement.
{"material": "amorphous SiO₂/largely crystalline HfO₂ with an oxide layer of Ge, at 10.9×10¹⁴ cations/cm²", "family": "thinner and thicker dipole layers between amorphous silica and largely crystalline hafnia", "design": {"dopant": "Ge", "codopant": null, "share": 50, "cations": 12}, "added_cations_1e14_per_cm2": {"Ge": 10.88}, "method": "Learned potentials made this structure. NEP89 quenched the two films, and PET-MAD relaxed them, and then, with every mass set to 25 u, melted the middle of the stack at 5000 K, held it at 3200 K for 4.5 ps, cooled it to 1400 K in 9 ps and then to 100 K, and relaxed it. r²SCAN at 500 eV (PAW, Γ point, dipole correction) then relaxed it for up to 12 steps, towards 0.12 eV/Å. Atoms tagged 0 stayed where the potentials put them, and those tagged 2 moved as one body. The undoped stacks' and crystalline oxides' values were calculated beforehand in the DFT code, with the same PAW files. A threshold shift is the vacuum step of a blank, which is the same stack with a layer of HfO₂, less this stack's. The blank's layer has as many cations as this one. What HSE06 adds to the blank is taken from a blank with eight. No cell was tested for whether bonds still join the silica to the hafnia.", "check_against_measurements": "At this dose the method failed its check. With La, Al and Y, mean shifts from the blank were 0.37 V off, where predicting no shift gives 0.29, though the three came out in the measured order. From the stack with no layer, which wasn't the check's zero, they were 0.20 V off. The measured values were interpolated or scaled from other doses, and the other elements and quantities are unchecked at this one. No measured shift was compared for Ge.", "limits": "There is no silicon channel, gate metal or fixed charge, and the layer was put at the interface by hand. The potentials have no explicit long-range electrostatics. PET-MAD's energies favour large dipoles more than r²SCAN's do, so it probably exaggerates differences between layers. The slab's free faces can set its gap. The melt's height is fixed by an assumed volume for each oxide, which the added thickness mostly repeats.", "note": "This is one small glass. Its step scatters from glass to glass by 0.6 to 1.2 V, depending on the layer, so only the mean of many is a prediction. A state's shares are as the DFT code divides it among the atoms, and another division would give other shares.", "zero_of_the_shifts": "The blank only adds HfO₂ to HfO₂, which should shift nothing, yet its vacuum step lies 0.41 ± 0.05 V from that of the stack with no layer, for an unknown cause. So the zero of these shifts is unsure by about that much, and those from the blank were mostly more negative than the measured ones. This layer's mean shift is negative from the blank and positive from the stack with no layer, so the calculation doesn't show which way it moves a threshold.", "threshold_shift_of_all_cells_V": {"mean": -0.323, "standard_error": 0.074, "cells": 127, "mean_from_the_stack_with_no_layer": 0.088}, "r2SCAN": {"vacuum_step_hafnia_less_silica_eV": -1.849, "slab_gap_eV": 3.381, "highest_filled_state_shares": {"O": 0.95, "Si": 0.0, "Hf": 0.01, "Ge": 0.04}, "lowest_empty_state_shares": {"O": 0.57, "Si": 0.02, "Hf": 0.05, "Ge": 0.36}, "threshold_shift_V": 0.737, "largest_force_left_eV_per_angstrom": 0.103, "dopants": {"Ge": {"effective_coordination_number": 4.05, "oxygen_bond_angstrom": 1.764, "share_of_its_oxygens_on_Si": 0.23, "share_of_its_oxygens_on_Hf": 0.43}}, "Si_O_Si_bridges": 44, "oxygens_on_one_Si": 8, "O_O_bonds": 0}, "structure_from_the_learned_potentials": {"cell_angstrom": [10.5, 10.5, 31.0], "elements": "O O O Si O Si Si Si O O O O O O Si O Si Si O O O O O O Si O Si O O Si Si Si O Si O O O Si Si O O O O O O O O Si O O O Si O Si O O O O O O Si O Si O Si O Si O Si O Si O O O O O O O Hf O O O O O O Hf Hf Hf O Hf O Hf O O Hf O O O O O O O O O O Hf O O Hf O O O O Hf O Hf Hf O O O O Hf O Hf O O Hf O O O Hf Hf O O Hf Hf Hf Hf O Hf Hf O O Hf O Ge O O O O O Ge Ge Ge O O O O Ge O Ge Ge O O Ge O O Ge O O O Ge O O Ge Ge O O O O", "tags": "101000111111111001111000110001010101111100111011101011100000001001110000112112112122122211111222121211211222112211112222212112211111212222212221111111111111111111111111111111111111", "positions_angstrom": [[6.046, 7.515, 11.642], [4.009, 0.845, 6.03], [1.726, 0.812, 14.261], [4.506, 9.771, 6.145], [3.148, 3.468, 6.498], [2.521, 4.906, 7.094], [3.18, 4.819, 10.069], [8.951, 2.957, 9.497], [5.335, 9.705, 12.825], [0.567, 6.408, 13.098], [9.314, 1.912, 13.078], [10.421, 9.782, 12.724], [1.913, 5.358, 10.965], [8.738, 3.128, 15.944], [8.104, 0.85, 13.333], [4.399, 2.02, 8.39], [7.486, 9.611, 6.337], [3.863, 1.78, 9.935], [1.473, 8.697, 14.482], [2.938, 0.412, 10.023], [8.056, 10.24, 12.129], [7.993, 0.663, 6.195], [10.472, 0.589, 6.58], [8.596, 8.468, 5.922], [5.376, 8.967, 11.403], [7.045, 5.514, 10.439], [9.773, 7.464, 6.478], [3.448, 8.718, 5.434], [9.188, 4.302, 8.608], [1.347, 9.942, 13.457], [3.411, 1.947, 7.093], [7.24, 4.172, 11.302], [0.634, 7.739, 5.589], [9.833, 3.182, 12.213], [2.069, 1.305, 7.751], [3.924, 8.559, 10.796], [2.404, 9.832, 12.278], [9.154, 9.061, 12.002], [1.561, 5.206, 12.574], [7.51, 2.99, 10.223], [2.666, 6.396, 6.386], [0.243, 10.16, 8.975], [9.395, 8.555, 10.488], [3.12, 3.197, 10.28], [7.581, 6.081, 17.181], [9.349, 5.873, 6.405], [6.011, 9.759, 10.125], [2.614, 9.466, 10.726], [1.508, 8.421, 10.119], [8.902, 1.745, 8.474], [5.012, 1.604, 11.065], [9.834, 4.478, 7.119], [4.478, 5.571, 10.649], [5.423, 2.254, 12.498], [10.081, 2.755, 10.648], [1.863, 9.152, 7.274], [10.144, 7.732, 8.055], [6.03, 9.548, 5.564], [9.42, 3.087, 6.314], [0.948, 4.583, 7.268], [9.185, 1.55, 6.873], [3.348, 5.159, 8.451], [5.771, 6.492, 10.408], [7.209, 9.273, 7.899], [2.166, 7.961, 6.16], [6.682, 1.597, 13.273], [0.057, 8.618, 9.379], [5.94, 3.768, 12.172], [1.078, 0.036, 7.636], [4.611, 9.432, 7.743], [5.838, 8.989, 8.697], [5.655, 7.423, 9.086], [0.689, 2.695, 20.081], [1.024, 5.881, 19.65], [1.666, 4.388, 25.514], [3.386, 2.229, 16.143], [7.858, 8.135, 20.624], [4.104, 0.879, 25.564], [9.611, 1.366, 20.13], [8.502, 5.751, 20.242], [1.701, 2.642, 23.557], [5.729, 0.893, 21.977], [1.664, 0.888, 25.51], [6.917, 7.883, 25.514], [0.397, 0.81, 21.906], [5.542, 4.383, 24.04], [0.294, 4.385, 24.038], [8.21, 6.132, 25.138], [0.714, 4.623, 21.904], [6.888, 2.474, 21.46], [3.556, 6.037, 20.401], [1.869, 6.425, 21.5], [4.255, 10.254, 15.209], [4.107, 4.381, 25.564], [5.542, 0.881, 24.041], [9.355, 0.884, 25.566], [5.928, 2.727, 19.656], [1.703, 9.633, 23.556], [6.639, 8.51, 15.176], [9.358, 4.383, 25.564], [5.726, 0.711, 17.464], [0.496, 7.863, 21.885], [9.673, 2.636, 23.748], [1.283, 7.07, 16.821], [9.844, 9.724, 16.652], [8.208, 9.631, 25.14], [9.678, 9.636, 23.75], [4.425, 2.631, 23.751], [6.86, 9.665, 21.462], [2.848, 0.601, 21.002], [6.952, 6.134, 23.555], [9.676, 6.134, 23.745], [3.093, 8.214, 21.686], [4.55, 4.37, 19.75], [5.678, 7.864, 21.905], [10.074, 4.47, 20.15], [8.207, 2.633, 25.141], [4.427, 9.63, 23.748], [6.953, 9.628, 23.557], [6.917, 4.385, 25.511], [1.666, 7.882, 25.508], [7.331, 4.683, 15.839], [1.703, 6.13, 23.552], [8.049, 7.166, 18.708], [5.91, 6.355, 19.68], [4.427, 6.131, 23.748], [0.291, 0.887, 24.041], [5.67, 9.618, 19.836], [8.168, 1.446, 18.689], [6.08, 4.419, 21.766], [1.597, 9.587, 21.258], [2.046, 2.314, 21.48], [9.358, 7.882, 25.56], [8.725, 3.113, 20.931], [0.294, 7.882, 24.036], [5.545, 7.881, 24.041], [2.958, 6.13, 25.136], [2.957, 2.633, 25.139], [4.107, 7.88, 25.564], [6.969, 6.293, 21.417], [2.958, 9.63, 25.138], [6.95, 2.632, 23.558], [6.914, 0.882, 25.511], [4.322, 7.874, 20.036], [8.623, 4.292, 12.154], [5.792, 9.578, 18.037], [5.773, 5.13, 14.652], [8.728, 5.402, 14.58], [4.157, 7.518, 14.323], [9.879, 7.742, 18.553], [6.309, 3.434, 17.121], [6.65, 2.084, 18.107], [9.505, 6.698, 13.858], [8.186, 9.186, 15.784], [8.29, 0.135, 14.786], [9.756, 4.26, 18.236], [2.977, 5.184, 13.37], [2.147, 8.244, 19.494], [4.167, 5.77, 14.55], [3.489, 5.305, 16.093], [2.82, 3.805, 16.661], [1.039, 7.254, 18.545], [0.202, 1.761, 17.72], [3.315, 3.889, 18.336], [5.123, 8.958, 14.407], [3.534, 3.514, 21.14], [8.642, 7.751, 12.789], [0.713, 8.545, 16.019], [8.17, 0.659, 21.327], [1.769, 9.72, 17.012], [0.291, 10.27, 19.493], [0.482, 0.078, 17.764], [1.131, 3.873, 16.178], [0.699, 3.824, 12.783], [3.394, 1.221, 14.734], [10.157, 3.254, 16.877], [7.466, 8.976, 17.579], [4.136, 2.187, 13.474], [9.51, 7.905, 15.282], [4.586, 8.346, 18.0]]}, "structure_after_r2SCAN": {"cell_angstrom": [10.5, 10.5, 31.0], "elements": "O O O Si O Si Si Si O O O O O O Si O Si Si O O O O O O Si O Si O O Si Si Si O Si O O O Si Si O O O O O O O O Si O O O Si O Si O O O O O O Si O Si O Si O Si O Si O Si O O O O O O O Hf O O O O O O Hf Hf Hf O Hf O Hf O O Hf O O O O O O O O O O Hf O O Hf O O O O Hf O Hf Hf O O O O Hf O Hf O O Hf O O O Hf Hf O O Hf Hf Hf Hf O Hf Hf O O Hf O Ge O O O O O Ge Ge Ge O O O O Ge O Ge Ge O O Ge O O Ge O O O Ge O O Ge Ge O O O O", "tags": "101000111111111001111000110001010101111100111011101011100000001001110000112112112122122211111222121211211222112211112222212112211111212222212221111111111111111111111111111111111111", "positions_angstrom": [[5.978, 7.552, 11.66], [4.009, 0.845, 6.03], [1.643, 0.892, 14.197], [4.506, 9.771, 6.145], [3.148, 3.468, 6.498], [2.521, 4.906, 7.094], [3.135, 4.846, 10.068], [8.915, 2.965, 9.491], [5.258, 9.779, 12.8], [0.475, 6.467, 13.089], [9.25, 1.948, 13.105], [10.351, 9.831, 12.711], [1.833, 5.379, 10.928], [8.506, 3.296, 15.958], [8.011, 0.912, 13.318], [4.399, 2.02, 8.39], [7.486, 9.611, 6.337], [3.815, 1.799, 9.927], [1.339, 8.802, 14.56], [2.868, 0.446, 10.058], [7.99, 10.299, 12.116], [7.993, 0.663, 6.195], [10.472, 0.589, 6.58], [8.596, 8.468, 5.922], [5.331, 9.009, 11.394], [6.996, 5.548, 10.452], [9.773, 7.464, 6.478], [3.448, 8.718, 5.434], [9.188, 4.302, 8.608], [1.27, 9.984, 13.456], [3.411, 1.947, 7.093], [7.177, 4.194, 11.291], [0.634, 7.739, 5.589], [9.756, 3.212, 12.226], [2.069, 1.305, 7.751], [3.889, 8.603, 10.769], [2.352, 9.782, 12.31], [9.087, 9.121, 11.978], [1.46, 5.265, 12.537], [7.463, 3.027, 10.199], [2.666, 6.396, 6.386], [0.243, 10.16, 8.975], [9.341, 8.608, 10.467], [3.081, 3.222, 10.265], [7.308, 6.304, 17.189], [9.349, 5.873, 6.405], [5.999, 9.773, 10.118], [2.562, 9.484, 10.742], [1.465, 8.422, 10.14], [8.902, 1.745, 8.474], [4.952, 1.621, 11.065], [9.834, 4.478, 7.119], [4.411, 5.621, 10.666], [5.339, 2.307, 12.483], [10.011, 2.765, 10.671], [1.863, 9.152, 7.274], [10.144, 7.732, 8.055], [6.03, 9.548, 5.564], [9.42, 3.087, 6.314], [0.948, 4.583, 7.268], [9.185, 1.55, 6.873], [3.348, 5.159, 8.451], [5.722, 6.519, 10.428], [7.209, 9.273, 7.899], [2.166, 7.961, 6.16], [6.601, 1.667, 13.249], [0.027, 8.626, 9.381], [5.856, 3.813, 12.136], [1.078, 0.036, 7.636], [4.611, 9.432, 7.743], [5.838, 8.989, 8.697], [5.655, 7.423, 9.086], [0.308, 2.962, 20.109], [0.64, 6.136, 19.73], [1.253, 4.692, 25.559], [3.162, 2.39, 16.105], [7.473, 8.389, 20.703], [3.692, 1.183, 25.609], [9.245, 1.622, 20.162], [8.084, 5.985, 20.265], [1.288, 2.946, 23.603], [5.343, 1.187, 22.017], [1.252, 1.192, 25.556], [6.504, 8.187, 25.56], [-0.011, 1.1, 21.953], [5.129, 4.687, 24.086], [-0.119, 4.689, 24.084], [7.798, 6.436, 25.184], [0.307, 4.891, 21.953], [6.508, 2.759, 21.502], [3.176, 6.319, 20.445], [1.485, 6.718, 21.552], [4.165, 10.375, 15.214], [3.694, 4.685, 25.61], [5.129, 1.185, 24.087], [8.942, 1.188, 25.612], [5.614, 3.046, 19.671], [1.29, 9.937, 23.602], [6.495, 8.575, 15.133], [8.945, 4.687, 25.609], [5.369, 0.996, 17.532], [0.11, 8.153, 21.94], [9.261, 2.94, 23.794], [0.992, 7.271, 16.932], [9.539, 9.852, 16.728], [7.796, 9.935, 25.185], [9.266, 9.94, 23.796], [4.013, 2.935, 23.796], [6.471, 9.944, 21.498], [2.445, 0.894, 21.075], [6.539, 6.438, 23.6], [9.264, 6.438, 23.79], [2.706, 8.504, 21.73], [4.186, 4.65, 19.808], [5.274, 8.154, 21.944], [9.678, 4.732, 20.173], [7.795, 2.937, 25.187], [4.014, 9.934, 23.794], [6.54, 9.932, 23.603], [6.504, 4.689, 25.556], [1.254, 8.186, 25.553], [7.152, 4.883, 15.838], [1.29, 6.434, 23.597], [7.626, 7.413, 18.733], [5.534, 6.645, 19.709], [4.014, 6.435, 23.794], [-0.122, 1.191, 24.086], [5.324, 9.895, 19.853], [7.844, 1.723, 18.699], [5.666, 4.706, 21.804], [1.207, 9.877, 21.3], [1.634, 2.606, 21.528], [8.946, 8.185, 25.606], [8.352, 3.363, 20.967], [-0.119, 8.187, 24.081], [5.132, 8.185, 24.087], [2.545, 6.434, 25.182], [2.544, 2.937, 25.185], [3.694, 8.184, 25.61], [6.578, 6.585, 21.458], [2.546, 9.934, 25.184], [6.538, 2.936, 23.604], [6.501, 1.186, 25.556], [3.937, 8.15, 20.066], [8.537, 4.307, 12.179], [5.428, 9.85, 18.048], [5.638, 5.267, 14.589], [8.629, 5.547, 14.634], [4.006, 7.626, 14.258], [9.474, 7.947, 18.61], [6.058, 3.677, 17.088], [6.326, 2.361, 18.13], [9.424, 6.805, 13.866], [7.973, 9.306, 15.795], [8.124, 0.231, 14.785], [9.47, 4.478, 18.251], [2.882, 5.243, 13.314], [1.743, 8.498, 19.566], [4.027, 5.882, 14.492], [3.302, 5.45, 16.024], [2.61, 3.975, 16.63], [0.64, 7.494, 18.62], [-0.09, 1.968, 17.735], [3.065, 4.122, 18.316], [4.982, 9.054, 14.377], [3.132, 3.783, 21.156], [8.567, 7.805, 12.751], [0.485, 8.728, 16.058], [7.767, 0.929, 21.333], [1.461, 9.952, 17.049], [-0.073, 10.518, 19.532], [0.149, 0.285, 17.79], [0.908, 4.071, 16.213], [0.614, 3.882, 12.782], [3.276, 1.334, 14.729], [9.917, 3.471, 16.898], [7.093, 9.21, 17.587], [4.058, 2.264, 13.47], [9.355, 8.071, 15.261], [4.216, 8.62, 18.04]]}, "run_times": ["melt and quench of 2 cells with the learned potential PET-MAD, 64 runs (180 atoms): 3,212 to 9,440 s each on 4 vCPUs (AMD EPYC, Intel Xeon).", "r²SCAN relaxation, 128 runs (180 atoms): 86 to 940 s each on 16 vCPUs (AMD EPYC, Intel Xeon).", "HSE06 single point, 4 runs (180 atoms): 495 to 1,134 s each on 16 vCPUs (AMD EPYC)."]}